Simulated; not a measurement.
{"formula": "BaAg5Al2", "space_group": "Immm", "property": "relaxed structure and formation energy", "method": {"name": "r²SCAN", "program": "dft", "known_error": "On alloys and other crystals with few anions or none in our tests, it missed measured formation enthalpies by 0.05 eV per atom and volumes by 1.5% on average. Its competing phases and elements may have used any of our builds. Put on one zero, their energies agreed within 0.13 meV per atom in nine of ten, but about one magnetic run in fifty ended in another state."}, "notes": ["A learned potential took the relaxation's first steps, and DFT finished it. No distortion of lower symmetry was looked for, except any that an order of spins or orbitals brings, so the crystal may be unstable against one.", "The hull is built from a list of measured and predicted phases of these elements, in the same method. Most of those were relaxed by a learned potential and then loosely by DFT, which in a few left the potential's cell as it was.", "In our tests the cohesive energies of 22 transition metals missed by 0.4 eV per atom on average, and a compound carries its elements' errors in proportion.", "The states at the Fermi level are averaged over about 0.1 eV.", "A label such as Ag1 counts that element's sites, in the structure's order.", "The formation energy is relative to bcc Ba, fcc Ag and fcc Al.", "Our list of phases has no other structure of this formula, so none was compared."], "values": {"formation_energy_eV_per_atom": -0.108, "energy_above_hull_meV_per_atom": 111, "cohesive_energy_eV_per_atom": 3.05, "band_gap_eV": 0.0, "states_at_fermi_level_per_eV_per_atom": 0.41, "unenhanced_sommerfeld_coefficient_mJ_per_K2_per_mol_of_atoms": 0.97, "density_g_per_cm3": 7.0, "volume_Å3_per_atom": 21.66, "magnetic_order": "none", "dimensions_of_bonding": 3, "is_polar": false, "nearest_neighbours_Å": {"Ag–Al": 2.6, "Ba–Al": 3.51}, "neighbours": {"Ba": "4 Al at 3.51 Å and 14 Ag (8 at 3.57, 2 at 3.74 and 4 at 4.00 Å)", "Ag1": "2 Al at 2.60 Å (180° apart), 8 Ag at 3.03 Å and 2 Ba at 3.74 Å [cuboctahedron]", "Ag2": "3 Al (1 at 2.62 and 2 at 2.75 Å), 6 Ag at 2.79 to 3.23 Å and 3 Ba (2 at 3.57 and 1 at 4.00 Å)", "Al": "7 Ag (1 at 2.60, 2 at 2.62 and 4 at 2.75 Å) and 2 Ba at 3.51 Å"}, "lowest_mixture_of_other_formulas": [{"formula": "BaAg3Al2", "space_group": "Cmcm", "share_of_atoms": 0.75, "formation_energy_eV_per_atom": -0.292, "structure_is_from": "OQMD"}, {"formula": "Ag", "share_of_atoms": 0.25}], "energy_above_that_mixture_meV_per_atom": 111}, "structure": {"cell": {"a": 4.312, "b": 7.48, "c": 10.742}, "sites": [["Ba", "2a", 0, 0, 0], ["Ag", "2d", 0.5, 0, 0.5], ["Ag", "8l", 0, 0.1862, 0.3495], ["Al", "4j", 0.5, 0, 0.258]], "relaxed_in": "r²SCAN", "before_relaxation": {"source": "a calculated one from the Alexandria database", "space_group": "Immm", "cell": {"a": 4.411, "b": 7.483, "c": 10.782}, "sites": [["Ba", "2a", 0, 0, 0], ["Ag", "2d", 0.5, 0, 0.5], ["Ag", "8l", 0, 0.1876, 0.3506], ["Al", "4j", 0.5, 0, 0.2587]]}}, "notes_on_the_results": {"notes": ["No lower state came from starting with parallel spins."]}, "run_times": {"relaxation_and_ground_state": ["The learned potential PET-MAD, first guess at the structure, which DFT may not use (8 atoms): 11 s on 4 vCPUs (AMD EPYC).", "r²SCAN single point, 5 runs (8 atoms): from 4 s (192 k-points, light settings) to 11 s (540 k-points) on 4 vCPUs (AMD EPYC), summing to 39 s.", "r²SCAN relaxation, 2 runs (8 atoms, 5 steps): 8 s (288 k-points) and 11 s (540 k-points) on 16 vCPUs (AMD EPYC).", "r²SCAN single point with band energies (8 atoms, 288 k-points, bands at 228 k-points): 13 s on 16 vCPUs (AMD EPYC).", "Together these used 12 vCPU-minutes."]}}